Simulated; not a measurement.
{"formula": "KNaMnCl4", "space_group": "P2_1/m", "property": "refractive index and optical absorption", "method": {"name": "r²SCAN+U+rVV10 by independent particles, moved to HSE06's gap, without excitons, local fields, phonons or spin–orbit coupling", "program": "dft", "known_error": "We have no test on magnets, and in our tests on 54 other crystals with direct gaps over 1.2 eV, it missed the refractive index measured below the gap by 3% on average."}, "notes": ["In a magnet one shift for all transitions is crude, and those within an ion's own shell, which colour many such crystals, are missing.", "The onsets share the error of HSE06's gap. We have no test on such salts of divalent manganese, and in our tests on ten ionic halides without moments, to which it gave 4 to 6 eV, HSE06 was 1.1 to 2.6 eV narrower than the measured band gap.", "The remaining notes are on the crystal's structure and ground state.", "In our tests on five chlorides and bromides, the gap in r²SCAN with a U was up to 1.5 eV too narrow.", "r²SCAN+U+rVV10 can choose the wrong magnetic order, or give one to a crystal that really has none."], "structure": {"cell": {"a": 6.812, "b": 6.913, "c": 8.262, "beta": 106.63}, "sites": [["K", "2e", 0.2343, 0.25, 0.0508], ["Na", "2e", 0.2143, 0.25, 0.5561], ["Mn", "2e", 0.7544, 0.25, 0.671], ["Cl", "2e", 0.5269, 0.25, 0.4], ["Cl", "2e", 0.5631, 0.25, 0.8655], ["Cl", "4f", -0.0001, 0.4966, 0.2745]], "relaxed_in": "r²SCAN+U+rVV10 (U = 1.7 eV on Mn)", "starting_structure": "a calculated one from the Alexandria database"}, "values": {"refractive_index_at_long_wavelengths": 1.63, "electronic_permittivity": 2.65, "refractive_index_at_589_nm": 1.65, "refractive_index_at_589_nm_by_polarisation": {"along b": 1.64, "at 7° from c": 1.65, "nearly perpendicular to the bc plane": 1.66}, "birefringence_at_long_wavelengths": 0.023, "birefringence_at_589_nm": 0.025, "abbe_number": 43, "onset_of_direct_absorption_at_1_per_μm_eV": 5.66, "onset_above_band_gap_eV": 0.36, "onset_of_direct_absorption_at_10_per_μm_eV": 6.56, "direct_absorption_at_589_nm_per_μm": 0, "efficiency_of_an_ideal_solar_cell_0.5_μm_thick_by_direct_absorption_percent": 0.0}, "ground_state": {"method": "r²SCAN+U+rVV10", "program": "dft", "energy_above_hull_meV_per_atom": 79, "magnetic_order": "antiferromagnetic"}, "notes_on_the_results": {"notes": ["Every transition is moved up by 0.75 eV, which makes the least direct gap 5.31 eV, as in HSE06. That is also its band gap, to within 0.02 eV.", "The transition across r²SCAN+U+rVV10's least direct gap, at Γ, is weak: its Kane energy 2|p|²/m is 0.59 eV, as a mean over polarisations. The first transition at that point whose mean Kane energy is 1 eV or more lies 1.73 eV higher.", "Direct absorption that is under 1 per μm, but can still matter in a thick piece, begins at the least direct gap of 5.31 eV.", "Some polarisation reaches 1 per μm at 5.35 eV, and at 5.79 eV all of them do, a spread of 0.43 eV. The first polarisation lies along b and the last nearly perpendicular to the bc plane, 90° apart. In between, the strongest absorption falls back to 1.4 per μm, at 5.63 eV.", "Up to 12 eV, the mean ε₂, smoothed by 0.1 eV, has peaks of 2.5 at 7.1 eV, 3.5 at 9.3 eV and 3.6 at 11.6 eV."]}, "run_times": {"this_property": ["HSE06 single point with band energies (14 atoms, 18 k-points, bands at 7 k-points, spin-polarised): 68 s on 16 vCPUs (Intel Xeon).", "r²SCAN+U+rVV10 single point with independent-particle optics (14 atoms, 120 k-points, 60-point k-mesh for the optics, 139 bands, k·p interpolation between the k-points, spin-polarised): 2.3 min on 16 vCPUs (Intel Xeon).", "r²SCAN+U+rVV10 single point with independent-particle optics (14 atoms, 120 k-points, 1 k-point for the optics, 48 empty bands, spin-polarised): 84 s on 16 vCPUs (Intel Xeon).", "Together these used 78 vCPU-minutes."]}}